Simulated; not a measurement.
{"formula": "Ag2PbSiS4", "space_group": "I222", "property": "band gap", "method": {"name": "HSE06, without phonons or spin–orbit coupling, but for the values that name the coupling", "program": "dft", "known_error": "In our tests on 56 compounds of Tl, Pb or Bi, HSE06 without spin–orbit coupling missed the measured gap by 0.5 eV on average, and was usually too wide."}, "notes": ["HSE06's band edges were sought on its k-mesh, at points where the ground state's bands lie at or near their edges, and where its own levels pointed to a narrower gap. So a place that symmetry doesn't fix is usually taken from those bands, and is only rough.", "The change that spin–orbit coupling makes to the gap is from HSE06 made self-consistent with it.", "The gap with the coupling is the one to compare with measurement.", "In our tests on 16 gaps under 4 eV, HSE06 with the coupling was 0.2 eV narrower than measured on average, and it can be 1 eV narrower in an ionic crystal.", "Coordinates of k are in the reciprocal axes of the conventional cell.", "The remaining notes are on the crystal's structure and ground state.", "The ground state's two gaps alone don't show whether spin–orbit coupling has inverted the bands."], "values": {"band_gap_eV": 1.35, "gap_type": "indirect", "valence_top_at": "zone-boundary point k = (0, 0, 1)", "conduction_bottom_at": "near k = (0.26, 0.22, 0.63)", "least_direct_gap_eV": 1.68, "least_direct_gap_at": "zone-boundary point k = (0, 0, 1)", "band_gap_with_spin_orbit_eV": 0.59, "least_direct_gap_with_spin_orbit_eV": 0.73}, "measured": ["Measured on Ag2PbSiS4 (orthorhombic): band gap 1.87 eV."], "structure": {"cell": {"a": 6.786, "b": 6.902, "c": 7.484}, "sites": [["Ag", "4i", 0, 0, 0.2983], ["Pb", "2b", 0.5, 0, 0], ["Si", "2d", 0, 0.5, 0], ["S", "8k", 0.1814, 0.3196, 0.8371]], "relaxed_in": "r²SCAN", "starting_structure": "a calculated one, made by putting other elements into a structure from the Materials Project or the Crystallography Open Database and relaxing it with the learned potential PET-OMat"}, "ground_state": {"method": "r²SCAN", "program": "dft", "energy_above_hull_meV_per_atom": 11, "band_gap_eV": 0.86, "band_gap_with_spin_orbit_eV": 0.11, "magnetic_order": "none"}, "notes_on_the_results": {"notes": ["The remaining notes are on the crystal's structure and ground state.", "Another structure of this formula, one from OQMD in space group Ama2, lies 9 meV per atom below the crystal."]}, "run_times": {"this_property": ["HSE06 single point with band energies (8 atoms, 96 k-points, bands at 4 k-points): 24 s on 16 vCPUs (Intel Xeon).", "HSE06 single point (8 atoms, 96 k-points): 17 s on 16 vCPUs (Intel Xeon).", "HSE06+SOC single point with band energies, 4 runs (8 atoms, 96 k-points): from 2.1 min (bands at 5 k-points) to 10 min (bands at 21 k-points) on 16 vCPUs, summing to 20 min.", "Together these used 5.6 vCPU-hours."]}}